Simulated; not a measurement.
{"material": "amorphous SiO₂/largely crystalline HfO₂ with an oxide layer of 75% B and 25% Zr", "family": "dipole layers between amorphous silica and largely crystalline hafnia", "design": {"dopant": "B", "codopant": "Zr", "share": 25}, "added_cations_1e14_per_cm2": {"B": 5.44, "Zr": 1.81}, "method": "Learned potentials made this structure. NEP89 quenched the two films, and PET-MAD relaxed them, and then, with every mass set to 25 u, melted the middle of the stack at 5000 K, held it at 3200 K for 4.5 ps, cooled it to 1400 K in 9 ps and then to 100 K, and relaxed it. r²SCAN at 500 eV (PAW, Γ point, dipole correction) then relaxed it for up to 12 steps, towards 0.12 eV/Å. Atoms tagged 0 stayed where the potentials put them, and those tagged 2 moved as one body. The undoped stacks' and crystalline oxides' values were calculated beforehand in the DFT code, with the same PAW files. A threshold shift is the vacuum step of a blank, which is the same stack with a layer of HfO₂, less this stack's.", "check_against_measurements": "This method missed its check: for six elements, differences between mean shifts were 0.32 V off, where 0.25 was allowed and predicting no change gives 0.44. That supports a large change's direction, and not its size. The other quantities are unchecked. No measured shift was compared for B. No measured shift was compared for Zr.", "limits": "There is no silicon channel, gate metal or fixed charge, and the layer was put at the interface by hand. The potentials have no explicit long-range electrostatics. PET-MAD's energies favour large dipoles more than r²SCAN's do, so it probably exaggerates differences between layers. The slab's free faces can set its gap. The melt's height is fixed by an assumed volume for each oxide, which the added thickness mostly repeats.", "note": "This is one small glass. Its step scatters from glass to glass by 0.6 to 1.2 V, depending on the layer, so only the mean of many is a prediction. A state's shares are as the DFT code divides it among the atoms, and another division would give other shares.", "zero_of_the_shifts": "The blank only adds HfO₂ to HfO₂, which should shift nothing, yet its vacuum step lies 0.26 ± 0.05 V from that of the stack with no layer, for an unknown cause. So the zero of these shifts is unsure by about that much, and those from the blank were mostly more negative than the measured ones. This layer's mean shift is negative from the blank and positive from the stack with no layer, so the calculation doesn't show which way it moves a threshold.", "threshold_shift_of_all_cells_V": {"mean": -0.006, "standard_error": 0.083, "cells": 126, "mean_from_the_stack_with_no_layer": 0.252}, "r2SCAN": {"vacuum_step_hafnia_less_silica_eV": -1.74, "slab_gap_eV": 4.078, "highest_filled_state_shares": {"O": 0.95, "Si": 0.0, "Hf": 0.02, "B": 0.01, "Zr": 0.01}, "lowest_empty_state_shares": {"O": 0.36, "Si": 0.0, "Hf": 0.21, "B": 0.03, "Zr": 0.39}, "threshold_shift_V": 0.063, "largest_force_left_eV_per_angstrom": 0.056, "dopants": {"B": {"effective_coordination_number": 2.96, "oxygen_bond_angstrom": 1.371, "share_of_its_oxygens_on_Si": 0.19, "share_of_its_oxygens_on_Hf": 0.69}, "Zr": {"effective_coordination_number": 5.4, "oxygen_bond_angstrom": 2.074, "share_of_its_oxygens_on_Si": 0.18, "share_of_its_oxygens_on_Hf": 0.73}}, "Si_O_Si_bridges": 45, "oxygens_on_one_Si": 6, "O_O_bonds": 0}, "structure_from_the_learned_potentials": {"cell_angstrom": [10.5, 10.5, 29.0], "elements": "O O O O Si O O Si Si Si O O Si O O O O Si Si O O O O O Si Si O Si O O O O O Si Si Si O Si Si Si Si O O O O O O Si O O O O O O O O O O Si Si Si O O Si O O Si O O O Si O O O Hf O O Hf O O O Hf O O Hf O Hf Hf O O O O Hf Hf Hf O O O Hf Hf O O O O O O O Hf Hf Hf Hf O O Hf Hf O O O O Hf O O Hf Hf O Hf O Hf O O O Hf O O O O O O Hf O O O O O O B B O O O B B O O B O O O Zr O O O B Zr O", "tags": "010010111110011101101110100110101000000001110010011010100001000001101110212112121222212221121112211222222211111112221111121121121212121222221211111111111111111111111", "positions_angstrom": [[6.782, 2.084, 7.521], [8.595, 8.908, 10.693], [2.41, 1.189, 8.318], [6.141, 0.869, 5.282], [9.293, 4.96, 12.505], [6.708, 7.78, 6.55], [4.803, 9.822, 11.33], [0.621, 0.603, 12.105], [10.301, 5.162, 9.85], [4.468, 8.703, 12.486], [2.867, 3.535, 12.19], [4.824, 8.987, 5.402], [7.979, 6.825, 6.968], [5.153, 2.093, 12.011], [4.765, 6.102, 9.908], [10.041, 6.754, 10.179], [10.348, 5.186, 8.203], [2.277, 0.425, 9.723], [8.593, 7.478, 9.916], [9.706, 1.882, 7.924], [0.864, 0.52, 10.493], [7.127, 0.268, 12.03], [9.149, 4.554, 10.895], [5.014, 4.557, 7.718], [5.719, 0.637, 11.338], [10.426, 5.354, 6.588], [1.465, 5.712, 6.136], [1.243, 3.663, 11.982], [2.282, 9.357, 9.278], [2.702, 5.34, 8.414], [1.075, 4.277, 10.446], [10.083, 3.88, 6.031], [0.741, 2.171, 12.415], [9.359, 0.531, 8.758], [7.016, 2.098, 5.908], [4.957, 0.007, 6.01], [5.346, 5.989, 5.46], [6.513, 0.741, 8.378], [1.21, 9.049, 8.042], [5.143, 7.518, 6.07], [9.977, 2.309, 6.377], [7.276, 6.695, 10.426], [9.67, 0.021, 12.526], [0.359, 4.625, 12.921], [9.336, 6.486, 6.092], [7.905, 10.429, 8.397], [3.22, 1.255, 10.731], [2.366, 6.455, 7.287], [0.948, 1.643, 6.042], [0.656, 7.867, 12.658], [5.975, 1.117, 9.829], [7.331, 5.355, 7.157], [7.725, 10.471, 14.959], [8.602, 1.874, 5.568], [4.092, 3.534, 9.876], [1.222, 7.476, 7.832], [6.362, 3.542, 5.508], [3.753, 7.246, 6.933], [2.174, 0.802, 6.722], [5.867, 6.249, 11.118], [5.979, 4.816, 6.438], [10.334, 9.829, 8.317], [5.356, 10.391, 7.607], [4.13, 4.898, 9.035], [1.809, 9.721, 6.694], [9.168, 6.552, 12.802], [3.819, 2.687, 11.191], [3.577, 0.885, 5.902], [8.981, 0.982, 10.275], [5.967, 4.821, 11.834], [8.55, 10.372, 11.382], [8.545, 7.534, 8.288], [7.646, 5.53, 21.892], [2.654, 4.927, 16.344], [2.395, 6.649, 22.189], [2.412, 7.126, 19.978], [4.532, 9.102, 17.724], [9.397, 1.397, 22.19], [5.328, 4.042, 18.594], [7.644, 8.056, 21.7], [5.95, 9.416, 19.736], [4.145, 4.065, 23.289], [4.136, 2.809, 21.706], [5.895, 8.022, 23.652], [2.394, 1.4, 22.19], [5.409, 7.42, 12.163], [5.897, 6.648, 22.184], [4.144, 9.314, 23.287], [2.398, 5.215, 23.718], [10.213, 9.708, 16.766], [3.778, 7.518, 15.287], [0.642, 8.055, 21.702], [8.494, 8.931, 15.788], [5.833, 0.267, 18.167], [4.023, 2.655, 19.535], [5.898, 5.214, 23.712], [0.643, 2.806, 21.708], [0.309, 1.612, 18.006], [4.353, 7.896, 19.391], [5.896, 1.398, 22.188], [9.396, 2.77, 23.66], [2.392, 8.022, 23.658], [5.895, 10.462, 23.715], [2.396, 10.464, 23.716], [4.144, 0.283, 21.896], [7.644, 2.806, 21.704], [5.99, 6.869, 19.958], [4.314, 5.808, 15.925], [7.732, 2.781, 19.643], [0.701, 2.832, 19.483], [9.424, 5.439, 18.591], [0.483, 6.81, 18.1], [5.652, 0.214, 16.056], [0.645, 9.311, 23.287], [7.646, 9.31, 23.285], [9.396, 10.46, 23.717], [4.67, 9.524, 13.853], [7.7, 9.485, 17.747], [3.929, 6.53, 17.957], [9.337, 0.37, 18.323], [9.42, 9.361, 19.688], [7.646, 0.281, 21.898], [2.13, 5.545, 18.113], [3.97, 9.39, 15.738], [9.394, 8.019, 23.655], [0.597, 8.149, 19.594], [0.415, 4.301, 17.974], [7.647, 4.064, 23.285], [4.244, 1.409, 18.08], [9.394, 5.213, 23.714], [2.328, 1.636, 20.112], [0.646, 4.062, 23.291], [2.508, 4.058, 19.386], [5.894, 2.773, 23.656], [1.433, 9.436, 18.345], [0.646, 0.279, 21.897], [0.647, 5.528, 21.898], [2.394, 2.773, 23.662], [9.397, 6.647, 22.185], [4.137, 8.058, 21.702], [9.326, 1.538, 20.079], [4.144, 5.532, 21.897], [7.636, 4.34, 18.26], [9.358, 6.844, 20.076], [2.047, 9.816, 16.055], [7.118, 6.705, 16.811], [1.733, 8.7, 12.637], [8.231, 4.142, 13.384], [1.676, 10.083, 12.799], [6.403, 1.894, 14.504], [1.123, 9.674, 17.015], [6.58, 0.727, 15.121], [6.196, 5.666, 17.022], [9.422, 4.022, 19.981], [10.01, 7.516, 13.316], [5.933, 1.74, 20.059], [8.078, 6.892, 17.787], [5.256, 4.662, 14.631], [6.317, 3.612, 13.427], [2.941, 8.145, 12.364], [9.661, 8.097, 14.484], [7.632, 1.493, 18.079], [6.324, 4.666, 18.004], [7.614, 8.254, 19.526], [7.0, 7.508, 15.772]]}, "structure_after_r2SCAN": {"cell_angstrom": [10.5, 10.5, 29.0], "elements": "O O O O Si O O Si Si Si O O Si O O O O Si Si O O O O O Si Si O Si O O O O O Si Si Si O Si Si Si Si O O O O O O Si O O O O O O O O O O Si Si Si O O Si O O Si O O O Si O O O Hf O O Hf O O O Hf O O Hf O Hf Hf O O O O Hf Hf Hf O O O Hf Hf O O O O O O O Hf Hf Hf Hf O O Hf Hf O O O O Hf O O Hf Hf O Hf O Hf O O O Hf O O O O O O Hf O O O O O O B B O O O B B O O B O O O Zr O O O B Zr O", "tags": "010010111110011101101110100110101000000001110010011010100001000001101110212112121222212221121112211222222211111112221111121121121212121222221211111111111111111111111", "positions_angstrom": [[6.782, 2.084, 7.521], [8.612, 8.899, 10.689], [2.41, 1.189, 8.318], [6.141, 0.869, 5.282], [9.42, 4.968, 12.521], [6.708, 7.78, 6.55], [4.884, 9.807, 11.465], [0.705, 0.582, 12.138], [10.35, 5.173, 9.847], [4.639, 8.678, 12.631], [2.931, 3.483, 12.167], [4.824, 8.987, 5.402], [7.979, 6.825, 6.968], [5.22, 2.077, 12.024], [4.788, 6.063, 9.953], [10.081, 6.765, 10.174], [10.348, 5.186, 8.203], [2.332, 0.398, 9.714], [8.618, 7.466, 9.916], [9.706, 1.882, 7.924], [0.953, 0.449, 10.539], [7.222, 0.296, 12.045], [9.224, 4.57, 10.92], [5.014, 4.557, 7.718], [5.794, 0.62, 11.377], [10.426, 5.354, 6.588], [1.465, 5.712, 6.136], [1.315, 3.643, 11.954], [2.324, 9.338, 9.247], [2.702, 5.34, 8.414], [1.128, 4.28, 10.428], [10.083, 3.88, 6.031], [0.773, 2.166, 12.386], [9.359, 0.531, 8.758], [7.016, 2.098, 5.908], [4.957, 0.007, 6.01], [5.346, 5.989, 5.46], [6.513, 0.741, 8.378], [1.21, 9.049, 8.042], [5.143, 7.518, 6.07], [9.977, 2.309, 6.377], [7.319, 6.66, 10.439], [9.759, -0.034, 12.527], [0.487, 4.63, 12.918], [9.336, 6.486, 6.092], [7.905, 10.429, 8.397], [3.318, 1.21, 10.701], [2.366, 6.455, 7.287], [0.948, 1.643, 6.042], [0.783, 7.901, 12.729], [6.0, 1.069, 9.85], [7.331, 5.355, 7.157], [8.127, 10.477, 15.019], [8.602, 1.874, 5.568], [4.122, 3.515, 9.858], [1.222, 7.476, 7.832], [6.362, 3.542, 5.508], [3.753, 7.246, 6.933], [2.174, 0.802, 6.722], [5.92, 6.203, 11.142], [5.979, 4.816, 6.438], [10.334, 9.829, 8.317], [5.356, 10.391, 7.607], [4.13, 4.898, 9.035], [1.809, 9.721, 6.694], [9.308, 6.554, 12.855], [3.892, 2.649, 11.169], [3.577, 0.885, 5.902], [9.055, 0.972, 10.286], [6.051, 4.777, 11.868], [8.629, 10.355, 11.389], [8.545, 7.534, 8.288], [8.221, 5.424, 22.049], [3.28, 4.851, 16.568], [2.969, 6.543, 22.346], [2.968, 7.069, 20.114], [4.969, 9.087, 17.943], [9.971, 1.291, 22.347], [6.268, 3.88, 18.994], [8.218, 7.95, 21.857], [6.504, 9.306, 19.897], [4.719, 3.959, 23.446], [4.711, 2.702, 21.863], [6.469, 7.915, 23.809], [2.968, 1.294, 22.347], [5.501, 7.371, 12.206], [6.471, 6.541, 22.341], [4.718, 9.208, 23.444], [2.972, 5.109, 23.876], [10.622, 9.728, 16.785], [4.19, 7.499, 15.582], [1.216, 7.949, 21.86], [8.849, 8.951, 15.922], [6.362, 0.186, 18.343], [4.617, 2.58, 19.722], [6.472, 5.107, 23.87], [1.217, 2.7, 21.865], [0.856, 1.536, 18.179], [4.927, 7.818, 19.573], [6.47, 1.292, 22.346], [9.97, 2.664, 23.818], [2.967, 7.916, 23.815], [6.469, 10.356, 23.872], [2.97, 10.358, 23.874], [4.719, 0.177, 22.054], [8.219, 2.7, 21.862], [6.572, 6.774, 20.134], [4.88, 5.807, 16.117], [8.244, 2.724, 19.765], [1.271, 2.733, 19.648], [10.021, 5.336, 18.719], [1.061, 6.729, 18.238], [6.119, 0.155, 16.207], [1.219, 9.205, 23.445], [8.22, 9.204, 23.443], [9.97, 10.354, 23.874], [5.002, 9.443, 14.001], [8.204, 9.394, 17.91], [4.58, 6.422, 18.178], [9.889, 0.282, 18.501], [9.937, 9.263, 19.862], [8.22, 0.175, 22.056], [2.737, 5.486, 18.319], [4.402, 9.379, 15.927], [9.968, 7.913, 23.812], [1.124, 8.057, 19.734], [1.064, 4.217, 18.206], [8.221, 3.958, 23.442], [4.845, 1.431, 18.202], [9.968, 5.107, 23.872], [2.925, 1.55, 20.263], [1.22, 3.956, 23.449], [3.159, 3.996, 19.574], [6.468, 2.667, 23.814], [1.754, 9.406, 18.432], [1.22, 0.173, 22.054], [1.221, 5.422, 22.056], [2.968, 2.666, 23.819], [9.971, 6.541, 22.343], [4.711, 7.952, 21.86], [9.876, 1.461, 20.24], [4.718, 5.426, 22.055], [8.4, 4.14, 18.16], [9.938, 6.745, 20.218], [2.486, 9.831, 16.182], [7.613, 6.605, 17.012], [1.863, 8.738, 12.784], [8.392, 4.098, 13.389], [1.774, 10.122, 12.893], [6.655, 1.812, 14.526], [1.514, 9.665, 17.086], [6.952, 0.693, 15.192], [6.776, 5.472, 17.174], [9.948, 3.952, 20.131], [10.18, 7.472, 13.409], [6.496, 1.56, 20.229], [8.606, 6.781, 17.951], [5.648, 4.657, 14.721], [6.499, 3.544, 13.427], [3.089, 8.18, 12.632], [9.9, 7.942, 14.651], [8.182, 1.391, 18.25], [7.078, 4.496, 18.125], [8.163, 8.146, 19.694], [7.349, 7.47, 16.047]]}, "run_times": ["melt and quench of 2 cells with the learned potential PET-MAD, 64 runs (165 atoms): 2,003 to 8,393 s each on 4 vCPUs (AMD EPYC, Intel Xeon).", "r²SCAN relaxation, 128 runs (165 atoms): 113 to 844 s each on 16 vCPUs (AMD EPYC, Intel Xeon).", "HSE06 single point, 4 runs (165 atoms): 447 to 680 s each on 16 vCPUs (AMD EPYC, Intel Xeon)."]}